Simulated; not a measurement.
{"formula": "K2S", "space_group": "Fm-3m", "property": "an insulator's band gap by Slater's half-occupation idea, a semilocal stand-in for GW", "method": {"name": "the DFT-1/2 method, starting from the crystal as relaxed in r²SCAN+rVV10", "program": "VASP 6.6.1; Quantum ESPRESSO 7.5 for the free atoms' tabulated potentials", "run_in": "PBEsol-1/2", "in_general": "Ferreira, Marques and Teles's method (2008) adds to PBEsol the change in an atom's potential on losing half an electron, cut off to give the widest gap. It is self-consistent, without spin–orbit coupling. Against Tran and Blaha's measured gaps (2017), ours average 0.3 eV too wide for 32 semiconductors (at worst 1.0), and too narrow for five wide-gap oxides (0.5), seven wide-gap halides (1.0), and copper(I) oxide and halides (0.9). Quantum ESPRESSO's atomic code gives that change in the potential, and VASP the levels. Our own scripts trim the change, add it to the PAW data, choose the shells and radii, and find the band edges.", "caveats": ["Its base functional and its rule for d shells were kept here partly because the alternatives overshot measured gaps further, and this crystal may have been among those compared."]}, "values": {"band_gap_in_PBEsol-1/2_in_eV": 4.4, "excess_of_the_least_direct_gap_over_the_band_gap_in_PBEsol-1/2_in_eV": 0.19}, "structure": {"cell": {"a": 7.358}, "sites": [["K", "8c", 0.25, 0.25, 0.25], ["S", "4a", 0, 0, 0]], "relaxed_in": "r²SCAN+rVV10", "starting_structure": "a measured one from the Crystallography Open Database"}, "notes_on_the_results": {"notes": ["Band gap in PBEsol-1/2, by VASP, on the structure that r²SCAN+rVV10 gave: 4.40 eV, indirect, from X to Γ. The least direct gap is 4.60 eV, at Γ.", "In plain PBEsol, the valence top's projection on the atoms' orbitals is 90% S p. Half an electron was taken from S 3p.", "The radius was scanned on a coarser k-mesh, where plain PBEsol gives a gap of 2.33 eV. With S 3p's potential cut off at 2.14, 2.51 and 2.94 Å, the gap is 4.32, 4.38 and 4.04 eV, so 2.38 Å was taken, at the peak of a curve through those.", "With the correction, the projection is 91% S p at the valence top, and 86% K s and 14% S s at the conduction bottom.", "Band gap in r²SCAN+rVV10 itself, by our DFT code in the ground state: 2.69 eV, indirect, from X to Γ."]}, "run_times": {"this_calculation": ["VASP, PBEsol-1/2 ground state and band-edge search, with the coarser runs that choose the correction (3 atoms, 5×5×5 k-mesh): 39 s on 16 vCPUs (AMD EPYC)."]}}